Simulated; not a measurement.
{"formula": "GdRh", "space_group": "Pm-3m", "property": "sound speeds, the Debye temperature, and rough estimates of the thermal conductivity", "method": {"name": "Christoffel's equation for sound, starting from the crystal as relaxed in BEEF-vdW", "program": "VASP 6.6.1", "run_in": "BEEF-vdW", "by_quantity": ["Debye temperature, longitudinal speed of sound, transverse speed of sound: BEEF-vdW, from the elastic constants"], "in_general": "The elastic constants, from strained cells in the ground state's own method, give the speeds and the Debye temperature. Cahill's model gives the conductivity of a glass, and Slack's formula a rough one for the crystal, with no scattering calculated and the anharmonicity guessed from Poisson's ratio. In our test on 51 measured crystals, with r²SCAN's elastic constants, Slack's was typically off by a factor of 2.6, either way. The ground state's own program gives the stresses. Our own scripts fit the elastic constants to them, and apply the published formulas."}, "structure": {"cell": {"a": 3.489}, "sites": [["Gd", "1a", 0, 0, 0], ["Rh", "1b", 0.5, 0.5, 0.5]], "relaxed_in": "BEEF-vdW", "starting_structure": "a measured one from the Crystallography Open Database"}, "values": {"longitudinal_sound_speed_of_a_polycrystal_in_km/s": 3.7, "shear_sound_speed_of_a_polycrystal_in_km/s": 1.74, "Debye_mean_of_the_sound_speeds_in_km/s": 1.96, "highest_sound_speed_in_any_direction_in_km/s": 3.73, "lowest_sound_speed_in_any_direction_in_km/s": 1.7, "acoustic_impedance_of_a_polycrystal_in_MRayl": 37.6, "Debye_temperature_from_the_elastic_constants_in_K": 210, "least_lattice_thermal_conductivity_at_300_K_by_Cahill's_model_in_W/(m_K)": 0.5, "lattice_thermal_conductivity_at_300_K_by_Slack's_formula_in_W/(m_K)": null}, "notes_on_the_results": {"notes": ["Sound, from the elastic constants by VASP's BEEF-vdW: in a polycrystal 3.70 km/s lengthwise and 1.74 in shear, from a bulk modulus of 97.9 GPa, a shear modulus of 30.7 GPa and a density of 10.17 g/cm³. Its acoustic impedance is 37.6 MRayl.", "The three waves' speeds in km/s are 3.73, 1.70 and 1.70 along a. Over all directions they range from 1.70 to 3.73.", "Debye temperature: 210 K, from a mean speed of 1.96 km/s, which is over the single crystal's directions and weights the slowest waves most.", "Cahill's model gives 0.50 W/(m K) at 300 K for the conductivity that its lattice would have as a glass, which is roughly the least that it could have.", "In BEEF-vdW it is a metal, whose electrons carry and scatter heat, so Slack's estimate is left out."]}, "run_times": {"this_calculation": ["The learned potential PET-OMat, finite-difference Hessian to precondition DFT's relaxation, 3 runs (2 atoms): 1 s each on 4 vCPUs (AMD EPYC), summing to 3 s.", "VASP, BEEF-vdW relaxation in a fixed cell for the elastic constants, 3 runs (2 atoms, 23×23×23 k-mesh, spin-polarised, 1 step): 3.1 to 18 min each on 16 vCPUs (AMD EPYC), summing to 35 min.", "Together these used 9.2 vCPU-hours."]}}